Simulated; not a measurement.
{"formula": "Li2NiW2O8", "space_group": "P-1", "property": "effective masses", "method": {"name": "r²SCAN+U without spin–orbit coupling or phonons, as the bare bands' conductivity masses, averaged over each edge's carriers at 300 K", "program": "The DFT code and BoltzTraP2 26.3.1"}, "notes": ["A carrier's mass is the harmonic mean over directions.", "The distance to the next band is the least at one k-point, among the states within 0.1 eV of the edge.", "Spin–orbit coupling on its heavy atoms can change the masses markedly.", "The moments are held in their order, which a real crystal may have lost at 300 K. Another order, even of nearly the same energy, can halve or double a heavy mass.", "These masses can depend strongly on the U, and with the same U two codes differed by a quarter in one of our tests. Real carriers in such a crystal may hop as small polarons, which are left out.", "The remaining notes are on the crystal's structure and ground state.", "In our tests on oxides of divalent Mn or Ni, the gap in r²SCAN with a U was mostly too narrow, by up to 1.8 eV.", "r²SCAN+U can choose the wrong magnetic order, or give one to a crystal that really has none."], "caution": "Some of these results are doubtful; see the notes after them.", "structure": {"cell": {"a": 4.904, "b": 5.595, "c": 5.825, "alpha": 108.88, "beta": 91.48, "gamma": 115.45}, "sites": [["Li", "2i", 0.4684, 0.9315, 0.2549], ["Ni", "1a", 0, 0, 0], ["W", "2i", 0.2372, 0.4661, 0.6679], ["O", "2i", 0.012, 0.7526, 0.1883], ["O", "2i", 0.0484, 0.7211, 0.6683], ["O", "2i", 0.457, 0.2752, 0.5425], ["O", "2i", 0.466, 0.241, 0.0769]], "relaxed_in": "r²SCAN+U (U = 2.4 eV on Ni and 3 eV on W)", "starting_structure": "a measured one from the Crystallography Open Database"}, "values": {"electron_mass_mₑ": 5.9, "electron_masses_by_direction_mₑ": {"at 11° from [101]": 3.5, "at 28° from the normal to the bc plane": 7.9, "at 20° from the normal to the ac plane": 9.8}, "electron_density_of_states_mass_mₑ": 8.5, "effective_density_of_conduction_states_at_300_K_per_cm3": 6.2e+20, "distance_to_the_next_conduction_band_of_its_spin_eV": 0.02, "hole_mass_mₑ": 2.6, "hole_masses_by_direction_mₑ": {"along [111]": 1.2, "at 18° from [1−1−1]": 4.7, "at 16° from [01−1]": 12}, "hole_density_of_states_mass_mₑ": 5.1, "effective_density_of_valence_states_at_300_K_per_cm3": 2.9e+20, "distance_to_the_next_valence_band_of_its_spin_eV": 0.1}, "ground_state": {"method": "r²SCAN+U", "program": "dft", "energy_above_hull_meV_per_atom": 0, "magnetic_order": "antiferromagnetic"}, "notes_on_the_results": {"notes": ["The magnetic cell is twice as large as the crystal's primitive cell. That folds the bands, so the next band can be the same one, brought from another wavevector."], "on_the_method": {"known_error": "We have no test on magnets or on bands as narrow as its electrons', whose masses depend strongly on the functional and the U, and whose real carriers often hop as small polarons."}}, "run_times": {"this_property": ["r²SCAN+U single point with band energies, 6 runs (26 atoms, 168 k-points, spin-polarised): from 26 s (bands at 1 k-point) to 83 s (bands at 297 k-points) on 16 vCPUs (AMD EPYC), summing to 5.9 min.", "BoltzTraP2, band interpolation and Boltzmann transport (26 atoms, 20 bands, 631 irreducible k-points): 13 s on 4 vCPUs (Intel Xeon).", "Together these used 95 vCPU-minutes."]}}